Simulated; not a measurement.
{"reaction": "Ti(OMe)4(NH2Me) → Ti(OMe)4 + MeNH2", "what": "Loss of NH2Me from tetramethoxo(methylamine)titanium as a neutral molecule, in the gas", "ligands": {"OMe": "methoxo", "NH2Me": "methylamine"}, "about": "Each species is calculated as one uncharged molecule in vacuum, in its lowest form found, whatever its form in a real solid, liquid or vapour. Molecules are chosen to fill series, and some have never been made.", "series": ["Loss of NH2Me from M(OMe)4(NH2Me) as a neutral molecule, in the gas", "Loss of L from Ti(OMe)4L as a neutral molecule, in the gas", "Loss of NH2Me from Ti(NH2Me)Z4 as a neutral molecule, in the gas"], "method": {"program": "The DFT code, in Gaussian basis sets, with all electrons and scalar relativity (X2C).", "structures": "Shapes, conformers and spins were searched with the learned potential OrbMol-v2. The lowest few of each spin were then relaxed in PBE0-D3(BJ), which also gave the harmonic vibrations. That used x2c-TZVPPall on C and H, and the energies' basis on other atoms.", "energies": "Single points on those structures, each with a search for lower electronic states, in x2c-TZVPPall (quadruple zeta from K on) with added diffuse functions, and with no counterpoise correction. Open shells are unrestricted, and so is a singlet where that lowers it. Each species has the spin that is lowest in ωB97M-V, which is the main method. ωB97M(2) is a double hybrid.", "CCSD(T)": "On restricted Hartree–Fock orbitals, in x2c-TZVPPall, plus MP2's change on going to x2c-QZVPPall with added diffuse functions. Hf to Hg instead have cc-pwCVTZ-PP and cc-pwCVQZ-PP, with core potentials. The valence is correlated, with any shells just under it, and the rest is frozen. It isn't extrapolated to a complete basis.", "thermal_terms": "An ideal gas at 1 bar, of rigid rotors with PBE0-D3(BJ)'s unscaled harmonic vibrations. The entropy of modes under about 100 cm⁻¹ is damped by Grimme's formula. Only one conformer counts, so entropies and free energies of floppy molecules are rough. All the methods share these terms, and the spin–orbit shift.", "charges_and_bond_orders": "Intrinsic charges and spin populations come from the DFT code's own form of intrinsic atomic orbitals, and bond orders are Wiberg–Mayer indices in similar orbitals.", "spin_orbit_coupling": "Only degenerate radicals' first-order lowering is counted, from their PBE0 orbitals, or for a free atom from the DFT code's built-in PBE atom."}, "check_against_measurements": "This reaction counts as unchecked, as the check had too few cases like it. On 25 measured binding enthalpies of neutral ligands (mostly CO on transition metals, and amines and ethers on group 13), ωB97M-V is off by a mean of 13 kJ/mol (12%), and misses the marks that were set beforehand.", "check_of_the_search": "Of 139 random reactions that were searched again, with 2.5 times the effort and other random starts, 0 of 263 species and 2 of 32 saddles came out over 4 kJ/mol lower. The largest fall in a barrier was 41 kJ/mol (13%). The reaction enthalpies moved by a mean of 0.1 kJ/mol (0.04%). That leaves out 1 whose repeat hadn't ended.", "products_less_reactants": {"enthalpy_at_298_K_kJ_per_mol": {"ωB97M-V": 56.6, "PBE0-D3(BJ)": 52.1, "r²SCAN-D4": 56.3, "ωB97M(2)": 59.2, "CCSD(T)": 65.6}, "agreement": "The 5 values agree on its sign. They span 14 kJ/mol, or 24% of ωB97M-V's.", "its_parts_kJ_per_mol": {"ωB97M-V electronic energy": 63.4, "spin–orbit shift": 0.0, "PBE0-D3(BJ) zero-point energy": -8.7, "heating to 298 K": 1.9}, "PBE0-D3(BJ)_entropy_at_298_K_J_per_mol_K": 172, "ωB97M-V_Gibbs_energy_at_1_bar_kJ_per_mol": {"298 K": 5, "500 K": -29, "700 K": -62}, "D3(BJ)_dispersion's_part_of_PBE0's_value_kJ_per_mol": 17.5}, "the_broken_bond_in_PBE0-D3(BJ)": {"ligand": "NH2Me", "distances_Å": {"Ti–N": 2.287}, "bond_order": 0.28, "relaxed_force_constant_N_per_m": 80, "ligand's_intrinsic_charge_e": 0.15, "ligand's_Bader_charge_e": 0.09, "electronic_energy_to_part_the_unrelaxed_fragments_kJ_per_mol": 101, "their_relaxation_afterwards_kJ_per_mol": {"the rest": -41, "the ligand": -1}}, "ceilings_on_the_rate": {"method": "A rough ceiling, as no path was searched: the equilibrium constant, times the rate at which the two products would rejoin if every collision of hard spheres 5 Å across did so, and at most kT/h. A barrier to rejoining, a change of spin or the need to line up makes the real rate lower, perhaps by powers of ten. It's the forward rate alone, in the high-pressure limit, so a small molecule at a reactor's pressure can be far slower, and a surface far faster. The rates aren't checked against measurements, and an error of 10 kJ/mol changes one 8-fold at 300 °C. The methods share their entropies, whose error can be tenfold too, and isn't in the spread.", "200 °C": {"log10_of_the_rate_per_s": {"ωB97M-V": 12.6, "PBE0-D3(BJ)": 13.0, "r²SCAN-D4": 12.6, "ωB97M(2)": 12.3, "CCSD(T)": 11.6}, "spread_across_methods_in_powers_of_ten": 1.4, "at the cap that kT/h sets": ["PBE0-D3(BJ)"], "in_ωB97M-V": {"set_by": "the products' parting", "ΔH_kJ_per_mol": 55, "log10_of_the_prefactor_of_exp(−ΔH/RT)_per_s": 18.6}}, "300 °C": {"log10_of_the_rate_per_s": {"ωB97M-V": 13.1, "PBE0-D3(BJ)": 13.1, "r²SCAN-D4": 13.1, "ωB97M(2)": 13.1, "CCSD(T)": 12.8}, "spread_across_methods_in_powers_of_ten": 0.3, "at the cap that kT/h sets": ["ωB97M-V", "PBE0-D3(BJ)", "r²SCAN-D4", "ωB97M(2)"]}, "400 °C": "In every method it's at the cap that kT/h sets, 10^13.1 per s, so the energies don't limit it."}, "species": [{"species": "Ti(OMe)4(NH2Me)", "name": "tetramethoxo(methylamine)titanium", "formula": "C5H17NO4Ti", "spin": "singlet", "starts_relaxed": {"by the learned potential": 56, "by DFT, until clearly higher": 4}, "in_PBE0-D3(BJ)": {"bonds_to_the_centre": [{"ligand": "OMe", "count": 3, "distances_Å": {"Ti–O": 1.835}, "bond_order": 0.85, "relaxed_force_constant_N_per_m": 282, "ligand's_intrinsic_charge_e": -0.44}, {"ligand": "OMe", "count": 1, "distances_Å": {"Ti–O": 1.784}, "bond_order": 1.02, "relaxed_force_constant_N_per_m": 387, "ligand's_intrinsic_charge_e": -0.35}, {"ligand": "NH2Me", "count": 1, "distances_Å": {"Ti–N": 2.287}, "bond_order": 0.28, "relaxed_force_constant_N_per_m": 80, "ligand's_intrinsic_charge_e": 0.15}], "angles_degrees": {"N–Ti–O": [79, 82, 179], "O–Ti–O": [99, 117, 118]}, "centre's_charge_e": {"intrinsic": 1.52, "Bader": 2.34}, "dipole_moment_D": 0.44, "highest_filled_level_eV": -7.04, "orbital_gap_eV": 6.49, "zero_point_energy_kJ_per_mol": 614.0, "entropy_at_298_K_J_per_mol_K": 590, "strongest_harmonic_infrared_bands_[cm⁻¹,km/mol]": [[1150, 633], [1185, 370], [1243, 461], [2989, 348], [3052, 274]], "atoms_Å": "Ti 0.000 0.000 0.000; C -2.930 0.490 -0.241; O -1.645 0.789 0.197; H -2.965 -0.461 -0.785; H -3.303 1.276 -0.909; H -3.618 0.420 0.610; C 1.565 0.409 -2.504; O 1.163 0.737 -1.214; H 2.653 0.277 -2.545; H 1.098 -0.519 -2.854; H 1.298 1.208 -3.206; C 0.888 -2.143 1.873; O 0.728 -0.819 1.479; H 0.528 -2.844 1.110; H 0.335 -2.339 2.799; H 1.945 -2.362 2.060; C -0.858 -2.589 -1.607; O -0.490 -1.449 -0.918; H -1.528 -3.210 -1.002; H 0.021 -3.189 -1.866; H -1.380 -2.331 -2.535; C 0.379 3.137 0.644; N 0.648 1.823 1.220; H 0.882 3.200 -0.320; H -0.693 3.227 0.476; H 0.715 3.961 1.280; H 0.188 1.712 2.114; H 1.638 1.687 1.380"}}, {"species": "Ti(OMe)4", "name": "tetramethoxotitanium", "formula": "C4H12O4Ti", "spin": "singlet", "starts_relaxed": {"by the learned potential": 32, "by DFT, until clearly higher": 2}, "in_PBE0-D3(BJ)": {"bonds_to_the_centre": [{"ligand": "OMe", "count": 4, "distances_Å": {"Ti–O": 1.792}, "bond_order": 0.96, "relaxed_force_constant_N_per_m": 346, "ligand's_intrinsic_charge_e": -0.38}], "angles_degrees": {"O–Ti–O": [109, 110]}, "centre's_charge_e": {"intrinsic": 1.51, "Bader": 2.32}, "dipole_moment_D": 0.08, "highest_filled_level_eV": -7.65, "orbital_gap_eV": 7.07, "zero_point_energy_kJ_per_mol": 436.7, "entropy_at_298_K_J_per_mol_K": 522, "strongest_harmonic_infrared_bands_[cm⁻¹,km/mol]": [[644, 595], [1167, 660], [1192, 1171], [3005, 403], [3076, 275]], "atoms_Å": "Ti 0.000 0.000 0.000; C -1.435 -0.094 2.677; O -1.194 -0.239 1.314; H -0.596 0.398 3.181; H -2.335 0.509 2.838; H -1.592 -1.073 3.140; C 0.354 -2.254 -2.008; O 0.362 -1.560 -0.803; H 1.362 -2.606 -2.247; H 0.006 -1.621 -2.831; H -0.305 -3.126 -1.939; C -1.805 1.880 -1.556; O -0.682 1.138 -1.204; H -2.161 1.580 -2.547; H -1.558 2.946 -1.591; H -2.620 1.736 -0.839; C 2.861 0.397 0.924; O 1.514 0.661 0.696; H 3.149 -0.582 0.526; H 3.071 0.407 1.998; H 3.481 1.162 0.447"}}, {"species": "MeNH2", "name": "methylamine", "formula": "CH5N", "smiles": "CN", "spin": "singlet"}], "run_times": ["search over shapes, conformers and spins, with the learned potential OrbMol-v2, 3 runs (7 to 28 atoms): 12 to 440 s each on 4 vCPUs (AMD EPYC, Intel Xeon).", "PBE0-D3(BJ) relaxations and vibrations, in the DFT code (28 atoms): 712 s on 16 vCPUs (AMD EPYC).", "single points in four functionals, with PBE0's charges and bond orders, in the DFT code (28 atoms): 199 s on 16 vCPUs (AMD EPYC).", "PBE0-D3(BJ) relaxations and vibrations, in the DFT code (21 atoms): 201 s on 8 vCPUs (AMD EPYC).", "single points in four functionals, with PBE0's charges and bond orders, in the DFT code (21 atoms): 91 s on 8 vCPUs (AMD EPYC).", "PBE0-D3(BJ) relaxations and vibrations, in the DFT code (7 atoms): 18 s on 4 vCPUs (AMD EPYC).", "single points in four functionals, with PBE0's charges and bond orders, in the DFT code (7 atoms): 11 s on 4 vCPUs (AMD EPYC).", "CCSD(T) in a triple-zeta basis, and MP2 in a quadruple-zeta one, in the DFT code (28 atoms): 48 s on one H200.", "CCSD(T) in a triple-zeta basis, and MP2 in a quadruple-zeta one, in the DFT code (21 atoms): 356 s on 32 vCPUs (AMD EPYC).", "CCSD(T) in a triple-zeta basis, and MP2 in a quadruple-zeta one, in the DFT code (7 atoms): 5 s on 4 vCPUs (AMD EPYC).", "PBE0-D3(BJ) single points of the two unrelaxed fragments, in the DFT code (21 atoms): 23 s on 8 vCPUs (AMD EPYC)."]}